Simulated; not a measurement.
{"formula": "Zn2SnO4", "space_group": "Cmmm", "property": "surface energy and band edges", "of": {"face": "(1 1 1)", "termination": "2 O, with Zn at 0.20 Å beneath it as cut"}, "method": {"name": "r²SCAN on a slab, with HSE06 for the band edges that are marked so", "program": "dft", "known_error": "In our tests on ten faces, ionisation energies were on average 0.4 eV off in HSE06 and 0.8 in r²SCAN, and up to 1.1 and 1.7 too low (MgO), and seven faces' affinities 0.3 and 0.4 eV off on average, and up to 0.9 and 1.2; the surface energy is untested."}, "notes": ["The cut breaks 6.5 Sn–O (2.14 Å) and 6.5 Zn–O (1.90 Å) bonds per nm², for the two new faces together.", "The slab is bare and stoichiometric. A learned potential (PET-OMat) chose its cut and starting positions, from which r²SCAN relaxed it, with its middle held. A reconstruction may have been missed.", "The values leave out spin–orbit coupling.", "The remaining notes are on the crystal's structure and ground state.", "The gap of an oxide of Zn, Cd, In or tetravalent Sn in r²SCAN is often half the real one."], "caution": "The crystal's structure or ground state is in some doubt; see the notes after the results.", "values": {"surface_energy_J_per_m2": 1.12, "ionisation_energy_eV": 6.43, "electron_affinity_eV": 5.11, "ionisation_energy_hse06_eV": 7.23, "electron_affinity_hse06_eV": 4.74, "gap_at_face_eV": 1.33, "tensile_surface_stress_averaged_over_directions_N_per_m": 2.9, "outer_atoms_move_out_from_slab_middle_A": {"O": {"least": -0.2, "greatest": 0.18}}}, "measured": ["Measured on Zn2SnO4 (Fd-3m): electron affinity 4.33 eV.", "Measured on Zn2SnO4 (Fd-3m): ionisation energy 7.94 eV."], "structure": {"cell": {"a": 5.701, "b": 8.912, "c": 3.222}, "sites": [["Zn", "4i", 0, 0.163, 0], ["Sn", "2c", 0.5, 0, 0.5], ["O", "4g", 0.2533, 0, 0], ["O", "4j", 0, 0.2759, 0.5]], "relaxed_in": "r²SCAN", "starting_structure": "a guess, made by putting other elements into another crystal's structure, and relaxing or resizing it with learned potentials", "slab": {"atoms": 42, "thickness_A": 16.1, "surface_cell": {"a": 5.29, "b": 6.19, "gamma": 69.0}}}, "ground_state": {"method": "r²SCAN", "program": "dft", "energy_above_hull_meV_per_atom": 51, "magnetic_order": "none"}, "notes_on_the_results": {"notes": ["The remaining notes are on the crystal's structure and ground state.", "Another structure of this formula, one from the Materials Project in space group Imma, lies 32 meV per atom below the crystal."]}, "run_times": {"this_property": ["The learned potential PET-OMat, first guess at the structure, which DFT may not use (7 atoms): 12 s on 4 vCPUs (AMD EPYC).", "The learned potential PET-OMat, screening and relaxations of candidate slabs, 3 runs (at most 128 atoms): from 59 s (1 face) to 4.4 min (13 faces) on 16 vCPUs (AMD EPYC), summing to 6.7 min.", "r²SCAN relaxation in a fixed cell, 6 runs (cell with vacuum): from 8 s (21 atoms, 20 k-points, 4 steps) to 39 s (63 atoms, 10 k-points, 6 steps) on 16 vCPUs (AMD EPYC), summing to 2.2 min.", "r²SCAN single point, 7 runs: from 8 s (7 atoms, 140 k-points) to 20 s (21 atoms, 28 k-points, cell with vacuum) on 4 vCPUs (AMD EPYC), summing to 94 s.", "r²SCAN single point, 6 runs (cell with vacuum): from 10 s (28 atoms, 16 k-points) to 43 s (63 atoms, 27 k-points) on 16 vCPUs (AMD EPYC), summing to 1.9 min.", "r²SCAN single point with band energies, 3 runs (cell with vacuum): from 22 s (35 atoms, 28 k-points, bands at 37 k-points) to 72 s (63 atoms, 27 k-points, bands at 23 k-points) on 16 vCPUs (AMD EPYC), summing to 2.2 min.", "r²SCAN single point with band energies, 2 runs (7 atoms, bands at 1 k-point): 6 s (225 k-points) and 6 s (96 k-points) on 4 vCPUs (AMD EPYC).", "HSE06 single point with band energies (7 atoms, 225 k-points, bands at 3 k-points): 15 s on 16 vCPUs (AMD EPYC).", "HSE06 single point, 3 runs (cell with vacuum): from 82 s (21 atoms, 12 k-points) to 24 min (42 atoms, 10 k-points) on 16 vCPUs (AMD EPYC), summing to 27 min.", "Together these used 11 vCPU-hours.", "These runs were for 3 cuts of its faces together."]}}